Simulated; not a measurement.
{"formula": "CuMo2SbO8", "space_group": "C2/c", "property": "Mössbauer parameters", "of": {"nucleus": "121Sb"}, "method": {"name": "r²SCAN", "program": "dft", "known_error": "In our tests its isomer shifts missed 16 measured ones by 0.5 mm/s on average, and its quadrupole couplings missed 83 measured ones of various elements, three of them Sb's, by 10% in the median."}, "notes": ["The parameters are for atoms at rest. Velocities are for the γ ray of 37.13 keV. The coupling is eQVzz, for the ground level's tabulated quadrupole moment Q of −543 mb (Stone, IAEA, INDC(NDS)-0833, 2021).", "The isomer shift is against InSb, from the density at the nucleus by a straight line that is fitted to the measured shifts of 16 sites. In our tests that line put InSb itself at +0.47 mm/s, and not at zero. How well it ranks similar crystals hasn't been tested.", "Spin–orbit coupling is left out, which can move the gradients at and beside Sb. In our tests it moved some heavy elements' by next to nothing, and Bi's in Bi₂Se₃ by over half.", "The remaining notes are on the crystal's structure and ground state.", "r²SCAN binds monovalent Cu in oxides too weakly against divalent Cu and the metal, by about 0.1 eV for each Cu atom in our test against measurement. So it makes Cu₂O unstable against CuO and Cu, though the real one is stable.", "r²SCAN puts Cu's and Ag's filled d levels too high, so such a compound's gap is typically 0.8 to 1.5 eV too narrow, and can close."], "values": {"sites": {"Sb": {"isomer_shift_mm_per_s": -5.11, "quadrupole_coupling_mm_per_s": 15.32, "Vzz_1e21_V_per_m2": -34.9, "asymmetry": 0.34, "Vzz_axis": "along b"}}}, "structure": {"cell": {"a": 21.811, "b": 4.907, "c": 5.561, "beta": 100.56}, "sites": [["Cu", "4c", 0.25, 0.25, 0], ["Mo", "8f", 0.1379, 0.2425, 0.2758], ["Sb", "4e", 0, 0.6915, 0.25], ["O", "8f", 0.0525, 0.4108, 0.1179], ["O", "8f", 0.1049, 0.0365, 0.4834], ["O", "8f", 0.1613, 0.4583, 0.9512], ["O", "8f", 0.2112, 0.0823, 0.2802]], "relaxed_in": "r²SCAN", "starting_structure": "a measured one from the Crystallography Open Database"}, "ground_state": {"method": "r²SCAN", "program": "dft", "energy_above_hull_meV_per_atom": 4, "magnetic_order": "none"}, "notes_on_the_results": {"notes": ["By Löwdin's projections, Sb's valence shell holds 1.73 s and 1.81 p electrons, of which the p orbital along the axis of Vzz holds 0.80 electrons, and the two across it 0.50 each on average. These counts move charge from anions to cations, so they compare only between sites with like neighbours, and to about 0.03 electron. In our tests such counts followed large changes of a gradient, but not always those of about 10%. In a few test crystals an s electron was worth about −19 mm/s of shift, and a p electron +1."]}, "run_times": {"this_property": ["r²SCAN single point with electric field gradients (24 atoms, 144 k-points): 17 s on 16 vCPUs (AMD EPYC).", "r²SCAN single point (24 atoms, 144 k-points): 28 s on 16 vCPUs (Intel Xeon).", "Together these used 12 vCPU-minutes."]}}